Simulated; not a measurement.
{"formula": "ZrGeO4", "space_group": "I4_1/a", "property": "the elastic constants, and the bulk, shear and Young's moduli, in a hybrid", "method": {"name": "small strains in a hybrid, starting from the crystal as relaxed in r²SCANh", "program": "dft", "run_in": "r²SCANh", "as_run": ["The DFT code strained the relaxed crystal in r²SCANh. Its stresses are corrected for a coarse k-mesh by runs of r²SCAN."], "in_general": "The crystal is strained slightly along each independent direction, in the hybrid that relaxed it and its own magnetic order. Each cell's atoms are relaxed on a coarse k-mesh, and r²SCAN's change of stress on a fine one corrects for that, except in a magnetic or correlated insulator, or where a strain nearly closes r²SCAN's gap. The moduli are Hill's means at 0 K. The DFT code relaxes the crystal and each strained cell's atoms, and gives the stresses. Our own scripts combine them and fit the constants."}, "notes": ["The DFT code strained the relaxed crystal in r²SCANh. Its stresses are corrected for a coarse k-mesh by runs of r²SCAN."], "values": {"bulk_modulus_in_GPa": 236, "shear_modulus_in_GPa": 102, "Young's_modulus_in_GPa": 267}, "structure": {"origin_choice": 2, "cell": {"a": 4.86, "c": 10.561}, "sites": [["Zr", "4a", 0, 0.25, 0.125], ["Ge", "4b", 0, 0.25, 0.625], ["O", "16f", 0.1715, 0.0164, 0.2935]], "relaxed_in": "r²SCANh", "starting_structure": "a measured one from the Crystallography Open Database"}, "notes_on_the_results": {"notes": ["Elastic constants in GPa (atoms relaxed under strains of about 1%, x along a and y in the plane of a and b): C₁₁ = 435, C₁₂ = 185, C₁₃ = 144, C₃₃ = 332, C₄₄ = 83.4, C₆₆ = 113, C₁₆ = 23.5.", "A polycrystal, by Hill's mean: bulk modulus 236 GPa, shear modulus 102 GPa, Young's modulus 267 GPa, Poisson's ratio 0.31.", "Held at the hybrid's lattice and not its own, and with its atoms relaxed, r²SCAN gives a bulk modulus of 237 GPa and a shear modulus of 99.7 GPa."]}, "run_times": {"this_calculation": ["r²SCAN relaxation in a fixed cell for the elastic constants (12 atoms, 144 k-points, 3 steps): 25 s on 4 vCPUs (Intel Xeon).", "r²SCAN relaxation in a fixed cell for the elastic constants, 4 runs (12 atoms, 144 k-points): from 7 s to 17 s (both of those: 4 steps) on 16 vCPUs, summing to 48 s.", "r²SCANh relaxation in a fixed cell for the elastic constants, 4 runs (12 atoms, 32 k-points): from 6 s to 21 s (both of those: 2 steps) on 16 vCPUs, summing to 54 s.", "r²SCAN single point for the elastic constants, 8 runs (12 atoms): from 8 s (32 k-points) to 21 s (144 k-points) on 4 vCPUs (Intel Xeon), summing to 1.8 min.", "Together these used 36 vCPU-minutes."]}}